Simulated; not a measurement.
{"formula": "InP", "space_group": "F-43m", "property": "the gap in a hybrid whose share of exact exchange follows the crystal's screening", "method": {"name": "a dielectric-dependent hybrid, starting from the crystal as relaxed in r²SCAN+rVV10", "program": "dft", "run_in": "DD-r²SCANH with spin–orbit coupling", "in_general": "DD-r²SCANH is r²SCAN with a share 1/ε∞ of exact exchange at every range. Elements beyond Ni bring spin–orbit coupling, except beside some lanthanides. Zero-point motion, narrowing wide gaps by up to 1 eV, is omitted. Allowing for both, over 39 solids (Riemelmoser et al., 2026, Nat. Commun. 17, 8323) its mean error was 0.1 eV for gaps under 4.5 eV and 0.4 above. HSE06 rivals it only below 2 eV. The DFT code gives the permittivity and the levels, and our own scripts find the band edges among them.", "caveats": ["This hybrid has no fitted number, but its authors chose r²SCAN as its base by agreement with measured band gaps, and this crystal may have been among those compared."]}, "notes": ["That share is the inverse of the electronic permittivity, which by perturbation theory in r²SCAN is 9.62."], "structure": {"cell": {"a": 5.886}, "sites": [["In", "4a", 0, 0, 0], ["P", "4c", 0.25, 0.25, 0.25]], "relaxed_in": "r²SCAN+rVV10", "starting_structure": "a measured one from the Crystallography Open Database"}, "values": {"band_gap_by_DD-r²SCANH_in_eV": 1.53, "excess_of_the_least_direct_gap_over_the_band_gap_by_DD-r²SCANH_in_eV": 0, "electronic_permittivity_by_r²SCAN": 9.62}, "notes_on_the_results": {"notes": ["The DFT code calculated the crystal as relaxed in r²SCAN+rVV10, with no atom moved, in the dielectric-dependent hybrid DD-r²SCANH, which here is r²SCAN with 10.4% exact exchange at every range.", "Band gap in DD-r²SCANH, with spin–orbit coupling: 1.53 eV, direct, at Γ. Without the coupling the band gap is 1.56 eV."]}, "run_times": {"this_calculation": ["r²SCAN DFPT permittivity and Born charges with their ground state (2 atoms, 432 k-points, 1,536-point non-uniform k-mesh for the field's response in a reduced basis): 64 s on 4 vCPUs (Intel Xeon).", "r²SCAN-based global hybrid single point with band energies (2 atoms, 7×7×7 k-mesh, bands at 2 k-points): 12 s on 16 vCPUs (Intel Xeon).", "r²SCAN+SOC single point with band energies (2 atoms, 5×5×5 k-mesh, with a search for the band edges over many further k-points): 5 s on 4 vCPUs (Intel Xeon).", "r²SCAN-based global hybrid+SOC single point (2 atoms, 7×7×7 k-mesh): 25 s on 16 vCPUs (Intel Xeon).", "Together these used 14 vCPU-minutes."]}}